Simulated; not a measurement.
{"fragment": "Al(C2H5)F2", "formula": "AlC2H5F2", "face": "NiAl(110)", "about": "Part of a network of reactions for the thermal atomic layer deposition of NiAl on itself. The slab was cut from the crystal at rev-vdW-DF2's lattice (a = 2.881 Å), and is 6.2 Å thick, with its lowest 50% of atoms held and Al and Ni outermost. In rev-vdW-DF2 it had the lowest surface energy of 8 endings of 5 low-index faces that aren't polar, each in its smallest cell, at chemical potentials midway between those of the film's equilibria with its two neighbouring solids. In rev-vdW-DF2's tests of this slab with Cl, CO and an adatom, a finer k-mesh than the energies' moved an energy of adsorption by up to 0.02 eV (1.2%), a wider cell (where the site was the same) by 0.01 eV (1.1%), and more held layers by 0.04 eV (2.9%), where the percentages are of those energies' mean size.", "method": "Plane-wave PAW DFT. rev-vdW-DF2 made the structures and vibrations, from starts that learned potentials proposed, and r²SCAN+rVV10, optB88-vdW and RPBE are single points on those structures. optB88-vdW is close kin to rev-vdW-DF2, so their agreement shows little, and RPBE has no dispersion, so it binds large fragments too weakly. A star marks what is adsorbed. Each fragment is alone in its cell on a clean face, where a film that grows is crowded and rough. Energies are electronic, with no zero-point energy unless they say so. The slab is Al32Ni32, with its lowest 32 atoms held, in a cell of 0.94 nm² by 25 Å, with a dipole correction. Its k-mesh is 2×2 shifted for structures and 3×3 for energies, which are extrapolated from a Gaussian smearing of 0.2 eV. Each energy had a search for lower electronic states. rev-vdW-DF2's also tested for a magnet, and the other methods have spin only where it found one. Free molecules and solids were relaxed in rev-vdW-DF2 too, in cells and meshes of their own, and each method has one cutoff for them and the slab. Atoms count as bonded within 1.22 times the sum of their covalent radii plus 0.1 Å, and hollows of different stacking aren't told apart. Wavenumbers are with the slab held still, so by the reduced mass the stretch of a bond to one of its atoms is too low, by up to about half where that atom is much the lighter.", "search": "The learned potential PET-MAD relaxed 112 starts, which were made by docking it at random sites. It then tried 96 changes to the lowest. Another learned potential relaxed 144 more starts. DFT relaxed 5 of the proposed structures.", "known_errors": ["Against 9 binding energies of H, O and small molecules on Ru, Rh and Ir, derived from measurements, the mean absolute error was 0.33 eV (29% of the mean size) in rev-vdW-DF2, 0.49 (43%) in r²SCAN+rVV10, 0.33 (29%) in optB88-vdW and 0.29 (25%) in RPBE. In rev-vdW-DF2, all of them were too strong. RPBE's error is mostly that of NH₃ and two alkanes, which it binds too weakly or not at all. In rev-vdW-DF2, 7 differences between them of over 0.2 eV (0.61 on average) were 25% off, and 100% had the right sign. So rev-vdW-DF2 missed our pass mark (0.2 eV and 25%, with differences under 50% off and 85% right in sign). Trends between faces are barely tested. No measured case had a halogen, a precursor or a large ligand, or was on Mo or a compound.", "In all 26 whole reactions that were checked against tabulated enthalpies (of metal halides, carbonyls and RuO₄), all four methods put the way from the gaseous precursor to the film too far uphill, by a mean 1.6 to 1.9 eV a molecule (47% to 57% of the mean size). Their spread doesn't show this error, and how it's shared among the steps is unknown.", "A random 75 early fragments were searched again, about three times as hard and from another seed. In rev-vdW-DF2 that found a state over 0.1 eV lower (3% of a mean formation energy) in 6 of them, by at most 0.8 eV. The larger ones among them had had about 50 to 65 starts on PET-MAD, where later ones have 112."], "first_starts_that_became_something_else_on_PET-MAD": {"AlF2* + C2H5*": 1}, "adsorption_energy_eV": {"reaction": "Al(C2H5)F2(g) → Al(C2H5)F2*", "rev-vdW-DF2": -1.82, "r²SCAN+rVV10": -2.13, "optB88-vdW": -1.9, "RPBE": -0.96, "range": "1.17 eV, 69% of their mean size (0.31 eV without RPBE)", "signs": "agree"}, "formation_energy_eV": {"reaction": "Al(solid) + 2 CH4(g) + 2 HF(g) → Al(C2H5)F2* + 2.5 H2(g)", "rev-vdW-DF2": -3.08, "r²SCAN+rVV10": -3.25, "optB88-vdW": -3.45, "RPBE": -1.91, "range": "1.54 eV, 53% of their mean size (0.37 eV without RPBE)", "signs": "agree"}, "desorption": {"about": "Whole, by detailed balance with an ideal gas, assuming that every collision sticks with no barrier, on 15 sites a nm². It may react sooner. The adsorbate's atoms vibrate harmonically on a rigid slab, with imaginary modes and those under 50 cm⁻¹ raised to that, which understates the entropy of what is loosely bound.", "°C": [200, 300, 400], "rev-vdW-DF2_zero_point_change_on_adsorbing_eV": 0.01, "free_energy_of_adsorption_at_10_Pa_eV": {"rev-vdW-DF2": [-0.44, -0.16, 0.11], "r²SCAN+rVV10": [-0.75, -0.47, -0.19], "optB88-vdW": [-0.52, -0.24, 0.03], "RPBE": [0.42, 0.7, 0.97]}, "log10_rate_constant_per_s": {"rev-vdW-DF2": [-0.8, 2.5, 4.7], "r²SCAN+rVV10": [-4.0, -0.2, 2.4], "optB88-vdW": [-1.6, 1.8, 4.1], "RPBE": [8.4, 10.0, 11.1], "range": [12.4, 10.2, 8.7], "range_without_RPBE": [3.2, 2.7, 2.3]}}, "in_rev-vdW-DF2": {"bonded": "Al to 2 Al and 1 Ni; F to 1 Al (×2)", "bonds_to_the_slab_Å": {"Al1–Ni(s)": [2.37], "Al1–Al(s)": [2.89, 2.89], "F9–Al(s)": [1.91], "F10–Al(s)": [1.91]}, "own_bonds_Å": {"Al1–C2": 1.96, "C2–C5": 1.54, "Al1–F9": 1.83, "Al1–F10": 1.83}, "bader_charge_e": -0.36, "bader_charges_e": {"Al1": 2.24, "C2": -0.67, "C5": 0.03, "F9": -0.95, "F10": -0.95}, "work_function_eV": {"clean": 4.89, "with_it": 4.74}, "d_band_centre_of_the_bonded_atoms_when_clean_eV": -1.53, "largest_move_of_a_slab_atom_Å": 0.15, "wavenumbers_cm-1": "41 57 77 107 118 141 209 217 229 266 303 352 462 488 608 632 901 933 985 1168 1213 1364 1391 1439 1455 2909 2915 2950 2967 2982", "poses_and_their_eV_above_it_on_the_structures_mesh": [["Al to 2 Al and 1 Ni; F to 1 Al (×2)", 0.0], ["Al to 2 Al and 1 Ni; F to 1 Al (×2)", 0.1]], "structure_Å": "Al1 0.00 0.00 2.09; C2 -0.84 0.64 3.73; H3 -1.77 0.07 3.89; H4 -0.17 0.37 4.57; C5 -1.13 2.15 3.75; H6 -0.22 2.75 3.60; H7 -1.84 2.44 2.96; H8 -1.58 2.47 4.70; F9 1.80 0.35 2.02; F10 0.27 -1.81 2.03; Al(s) 0.40 -2.10 0.15; Al(s) 2.11 0.32 0.14; Ni(s) -0.46 0.33 -0.21"}, "run_times": ["a search for a fragment's poses with the learned potential PET-MAD (74 atoms): 704 s on 16 vCPUs (AMD EPYC).", "relaxations with a learned potential, and not DFT (74 atoms): 13 s on one shared H100.", "rev-vdW-DF2 relaxation of a slab, 6 runs (64 to 74 atoms): 23 to 232 s each on 16 vCPUs (AMD EPYC).", "rev-vdW-DF2 single point on a slab, with a search for lower electronic states, 3 runs (64 to 74 atoms): 12 to 237 s each on 16 vCPUs (AMD EPYC).", "r²SCAN+rVV10 single point on a slab, with a search for lower electronic states, 2 runs (64 to 74 atoms): 68 to 132 s each on 16 vCPUs (AMD EPYC).", "optB88-vdW single point on a slab, with a search for lower electronic states, 2 runs (64 to 74 atoms): 25 to 47 s each on 16 vCPUs (AMD EPYC).", "RPBE single point on a slab, with a search for lower electronic states, 2 runs (64 to 74 atoms): 17 to 46 s each on 16 vCPUs (AMD EPYC).", "rev-vdW-DF2 force constants of an adsorbate by finite differences in the DFT code, 2 runs (74 atoms): 396 to 429 s each on 16 vCPUs (AMD EPYC)."]}